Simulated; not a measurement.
{"formula": "Ca3Ag4Zn2", "space_group": "C2/m", "property": "relaxed structure and formation energy", "method": {"name": "r²SCAN", "program": "dft", "known_error": "On alloys and other crystals with few anions or none in our tests, it missed measured formation enthalpies by 0.05 eV per atom and volumes by 1.5% on average. Its competing phases and elements may have used any of our builds. Put on one zero, their energies agreed within 0.13 meV per atom in nine of ten, but about one magnetic run in fifty ended in another state."}, "notes": ["A learned potential took the relaxation's first steps, and DFT finished it. No distortion of lower symmetry was looked for, except any that an order of spins or orbitals brings, so the crystal may be unstable against one.", "The hull is built from a list of measured and predicted phases of these elements, in the same method. Most of those were relaxed by a learned potential and then loosely by DFT, which in a few left the potential's cell as it was.", "In our tests the cohesive energies of 22 transition metals missed by 0.4 eV per atom on average, and a compound carries its elements' errors in proportion.", "The states at the Fermi level are averaged over about 0.1 eV.", "A label such as Ca1 counts that element's sites, in the structure's order.", "The formation energy is relative to fcc Ca, fcc Ag and hcp Zn.", "Our list of phases has no other structure of this formula, so none was compared."], "structure": {"cell": {"a": 10.808, "b": 4.629, "c": 8.78, "beta": 111.64}, "sites": [["Ca", "2a", 0, 0, 0], ["Ca", "4i", 0.3575, 0, 0.313], ["Ag", "4i", 0.0908, 0, 0.416], ["Ag", "4i", 0.2765, 0, 0.9293], ["Zn", "4i", 0.3436, 0, 0.6738]], "relaxed_in": "r²SCAN", "before_relaxation": {"source": "a calculated one from the Alexandria database", "space_group": "C2/m", "cell": {"a": 10.929, "b": 4.678, "c": 8.861, "beta": 112.36}, "sites": [["Ca", "2a", 0, 0, 0], ["Ca", "4i", 0.3557, 0, 0.3152], ["Ag", "4i", 0.0868, 0, 0.4115], ["Ag", "4i", 0.2772, 0, 0.9303], ["Zn", "4i", 0.3464, 0, 0.6764]]}}, "values": {"formation_energy_eV_per_atom": -0.275, "energy_above_hull_meV_per_atom": 21, "cohesive_energy_eV_per_atom": 2.57, "band_gap_eV": 0.0, "states_at_fermi_level_per_eV_per_atom": 0.48, "unenhanced_sommerfeld_coefficient_mJ_per_K2_per_mol_of_atoms": 1.14, "density_g_per_cm3": 5.55, "volume_Å3_per_atom": 22.68, "magnetic_order": "none", "dimensions_of_bonding": 3, "is_polar": false, "nearest_neighbours_Å": {"Ag–Zn": 2.6, "Ca–Ag": 3.12}, "neighbours": {"Ca1": "8 Ag (4 at 3.24, 2 at 3.27 and 2 at 3.41 Å) and 4 Zn at 3.58 Å", "Ca2": "8 Ag at 3.12 to 3.32 Å, 4 Zn (1 at 3.19, 2 at 3.21 and 1 at 3.23 Å) and 1 Ca at 3.58 Å", "Ag1": "3 Zn (2 at 2.63 and 1 at 2.83 Å), 1 Ag at 2.86 Å and 6 Ca at 3.22 to 3.41 Å", "Ag2": "1 Zn at 2.60 Å, 2 Ag at 2.78 Å and 6 Ca at 3.12 to 3.27 Å", "Zn": "4 Ag (1 at 2.60, 2 at 2.63 and 1 at 2.83 Å) and 6 Ca at 3.19 to 3.58 Å"}, "shortest_distances_of_other_pairs_Å": {"Zn–Zn": 3.77}, "lowest_mixture_of_other_formulas": [{"formula": "Ca2Ag3Zn", "space_group": "Cm", "share_of_atoms": 0.889, "formation_energy_eV_per_atom": -0.294, "structure_is_from": "OQMD"}, {"formula": "CaZn2", "space_group": "Imma", "share_of_atoms": 0.111, "formation_energy_eV_per_atom": -0.318, "structure_is_from": "the Materials Project"}], "energy_above_that_mixture_meV_per_atom": 21}, "notes_on_the_results": {"notes": ["The relaxed crystal is itself among the listed phases, one from Alexandria.", "No lower state came from starting with parallel or opposed spins."]}, "run_times": {"relaxation_and_ground_state": ["The learned potential PET-MAD, first guess at the structure, which DFT may not use (9 atoms): 13 s on 4 vCPUs (AMD EPYC).", "r²SCAN single point, 3 runs (9 atoms): from 15 s (192 k-points, light settings) to 17 s (50 k-points, spin-polarised) on 4 vCPUs (AMD EPYC), summing to 48 s.", "r²SCAN single point, 9 runs: from 8 s (9 atoms, 192 k-points, spin-polarised, light settings) to 27 s (18 atoms, 96 k-points, spin-polarised, light settings) on 16 vCPUs (AMD EPYC), summing to 2.0 min.", "r²SCAN relaxation, 2 runs (9 atoms, 5 steps): 18 s (192 k-points) and 31 s (480 k-points) on 16 vCPUs (AMD EPYC).", "r²SCAN single point with band energies (9 atoms, 240 k-points, bands at 298 k-points): 21 s on 16 vCPUs (AMD EPYC).", "Together these used 54 vCPU-minutes."]}}